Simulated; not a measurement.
{"formula": "BaMgZnS3", "space_group": "Cmcm", "property": "spin–orbit splittings at the band edges", "method": {"name": "r²SCAN with spin–orbit coupling", "program": "dft", "known_error": "In our tests on 11 semiconductors with no atom heavier than tellurium, r²SCAN's split-off energies were typically 5% under the measured ones (in Carrier and Wei, arXiv:cond-mat/0403409), while its gaps are usually too narrow, and its spin splittings have had only one test against measurement (Sakano et al., arXiv:1205.3005)."}, "notes": ["The bands, and so the gap, were made self-consistent with spin–orbit coupling, with no atom moved.", "The crystal has an inversion, which with time reversal keeps every level twofold, so no band's spins are split.", "Coordinates of k are in the reciprocal axes of the conventional cell.", "The remaining notes are on the crystal's structure and ground state.", "The gap in r²SCAN is typically 20 to 30% too narrow, by our tests."], "structure": {"cell": {"a": 3.97, "b": 13.571, "c": 9.92}, "sites": [["Ba", "4c", 0, 0.2524, 0.25], ["Mg", "4a", 0, 0, 0], ["Zn", "4c", 0, 0.5325, 0.25], ["S", "4c", 0, 0.9361, 0.25], ["S", "8f", 0, 0.3737, 0.5575]], "relaxed_in": "r²SCAN", "starting_structure": "a calculated one from the Alexandria database"}, "values": {"r²SCAN_gap_without_the_coupling_eV": 2.61, "r²SCAN_gap_with_the_coupling_eV": 2.6, "valence_top_at": "Γ", "conduction_bottom_at": "zone-boundary point k = (0, 1, 0)", "valence_split_off_energy_eV": 0.11, "valence_spin_splitting_meV": 0, "valence_spin_splitting_coefficient_α_eV_Å": 0, "conduction_spin_splitting_meV": 0, "conduction_spin_splitting_coefficient_α_eV_Å": 0}, "ground_state": {"method": "r²SCAN", "program": "dft", "energy_above_hull_meV_per_atom": 35, "magnetic_order": "none"}, "notes_on_the_results": {"notes": ["Without the coupling, the valence edge at Γ has three levels within 136 meV. With it, the second pair of levels there lies 114 meV lower than the first, and the third 198 meV lower. That fits one threefold level which the crystal field has split, with a split-off energy of 107 meV, though the levels' orbitals weren't examined.", "Without the coupling, the conduction edge isn't a threefold level that lies clear of the other bands, so it gets no split-off energy."]}, "run_times": {"this_property": ["r²SCAN+SOC single point with band energies (12 atoms, 48 k-points, with a search for the band edges over many further k-points): 17 s on 16 vCPUs (AMD EPYC)."]}}